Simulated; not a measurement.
{"material": "amorphous SiO₂/largely crystalline HfO₂ with an oxide layer of 75% In and 25% Sr", "family": "dipole layers between amorphous silica and largely crystalline hafnia", "design": {"dopant": "In", "codopant": "Sr", "share": 25}, "added_cations_1e14_per_cm2": {"In": 5.44, "Sr": 1.81}, "method": "Learned potentials made this structure. NEP89 quenched the two films, and PET-MAD relaxed them, and then, with every mass set to 25 u, melted the middle of the stack at 5000 K, held it at 3200 K for 4.5 ps, cooled it to 1400 K in 9 ps and then to 100 K, and relaxed it. r²SCAN at 500 eV (PAW, Γ point, dipole correction) then relaxed it for up to 12 steps, towards 0.12 eV/Å. Atoms tagged 0 stayed where the potentials put them, and those tagged 2 moved as one body. The undoped stacks' and crystalline oxides' values were calculated beforehand in the DFT code, with the same PAW files. A threshold shift is the vacuum step of a blank, which is the same stack with a layer of HfO₂, less this stack's.", "check_against_measurements": "This method missed its check: for six elements, differences between mean shifts were 0.32 V off, where 0.25 was allowed and predicting no change gives 0.44. That supports a large change's direction, and not its size. The other quantities are unchecked. No measured shift was compared for In. Measured with Sr alone, in other stacks: the most negative of five caps of unknown dose (Kirsch et al., Applied Physics Letters, 2008), whose shifts were 0.25 to 0.6 V in size (Sivasubramani et al., VLSI Symposium 2007).", "limits": "There is no silicon channel, gate metal or fixed charge, and the layer was put at the interface by hand. The potentials have no explicit long-range electrostatics. PET-MAD's energies favour large dipoles more than r²SCAN's do, so it probably exaggerates differences between layers. The slab's free faces can set its gap. The melt's height is fixed by an assumed volume for each oxide, which the added thickness mostly repeats.", "note": "This is one small glass. Its step scatters from glass to glass by 0.6 to 1.2 V, depending on the layer, so only the mean of many is a prediction. A state's shares are as the DFT code divides it among the atoms, and another division would give other shares.", "zero_of_the_shifts": "The blank only adds HfO₂ to HfO₂, which should shift nothing, yet its vacuum step lies 0.26 ± 0.05 V from that of the stack with no layer, for an unknown cause. So the zero of these shifts is unsure by about that much, and those from the blank were mostly more negative than the measured ones.", "threshold_shift_of_all_cells_V": {"mean": -0.549, "standard_error": 0.076, "cells": 127, "mean_from_the_stack_with_no_layer": -0.278}, "r2SCAN": {"vacuum_step_hafnia_less_silica_eV": -1.232, "slab_gap_eV": 2.651, "highest_filled_state_shares": {"O": 0.95, "Si": 0.04, "Hf": 0.0, "Sr": 0.01, "In": 0.0}, "lowest_empty_state_shares": {"O": 0.56, "Si": 0.05, "Hf": 0.04, "Sr": 0.01, "In": 0.34}, "threshold_shift_V": -0.064, "largest_force_left_eV_per_angstrom": 0.101, "dopants": {"In": {"effective_coordination_number": 4.47, "oxygen_bond_angstrom": 2.109, "share_of_its_oxygens_on_Si": 0.58, "share_of_its_oxygens_on_Hf": 0.54}, "Sr": {"effective_coordination_number": 5.53, "oxygen_bond_angstrom": 2.549, "share_of_its_oxygens_on_Si": 0.67, "share_of_its_oxygens_on_Hf": 0.25}}, "Si_O_Si_bridges": 39, "oxygens_on_one_Si": 18, "O_O_bonds": 0}, "structure_from_the_learned_potentials": {"cell_angstrom": [10.5, 10.5, 29.0], "elements": "O O Si O O O O Si O O O Si O O O Si O Si Si O O O O O O O Si O Si Si O O O Si O O Si O Si O Si O O O O Si O O Si O Si O O O O Si O O Si O O Si Si O O Si Si O Si Si O O O O Hf O O O O O O O O O Hf Hf O Hf Hf O O Hf O Hf O O O Hf O Hf Hf O O O O O O Hf Hf O O O Hf Hf O O Hf O Hf O O Hf O O O Hf O O O O Hf Hf O Hf O O O Hf O O O O Hf Hf O O Sr O O O O O O O In In In In O In O Sr In", "tags": "1000100110000110010010110010011010101111100110011111001110000100111100112212111222122212111221121121212122212211121212112222122111122211211121211111111111111111111", "positions_angstrom": [[6.439, 9.148, 9.97], [10.329, 9.98, 5.543], [3.38, 1.358, 6.246], [6.757, 5.049, 8.44], [0.591, 9.455, 10.162], [6.169, 8.656, 5.743], [4.841, 9.188, 7.925], [6.445, 9.708, 13.593], [2.573, 6.519, 11.255], [3.032, 5.545, 5.318], [8.821, 7.913, 5.619], [7.364, 7.682, 6.286], [7.902, 3.769, 6.471], [8.393, 7.638, 10.412], [1.514, 2.111, 12.994], [0.332, 0.782, 6.361], [10.494, 8.426, 7.651], [4.11, 2.052, 9.332], [10.331, 9.633, 8.74], [9.469, 2.91, 8.467], [8.858, 4.397, 10.61], [4.723, 3.605, 9.067], [4.656, 6.258, 9.643], [5.013, 0.715, 9.687], [10.488, 4.592, 6.763], [1.016, 7.548, 5.352], [10.036, 3.648, 9.78], [3.54, 8.05, 5.98], [9.413, 3.357, 6.906], [3.975, 7.137, 10.926], [6.332, 4.816, 10.953], [0.295, 0.471, 7.965], [0.201, 2.718, 10.898], [10.304, 8.426, 6.021], [0.76, 5.316, 14.058], [1.853, 0.997, 5.926], [0.424, 9.639, 11.792], [3.948, 8.728, 10.385], [4.035, 2.877, 14.783], [8.418, 6.188, 12.428], [0.044, 2.005, 12.403], [9.912, 2.078, 6.039], [6.963, 6.157, 5.982], [5.016, 7.008, 12.198], [0.754, 4.634, 9.254], [3.625, 4.202, 6.084], [1.872, 6.428, 7.483], [1.817, 9.778, 12.602], [7.747, 8.589, 9.273], [3.226, 2.149, 10.698], [5.555, 4.94, 9.514], [10.038, 0.499, 12.086], [3.558, 1.579, 7.853], [3.666, 2.724, 5.394], [4.06, 3.895, 13.487], [4.982, 9.595, 9.485], [7.622, 0.39, 13.776], [4.324, 0.111, 5.779], [2.386, 6.914, 6.0], [5.187, 4.408, 6.451], [7.48, 7.823, 7.886], [8.519, 7.784, 12.031], [4.714, 9.126, 6.324], [2.556, 3.998, 7.307], [9.968, 8.428, 12.371], [7.772, 4.873, 11.687], [7.007, 6.021, 16.296], [9.473, 2.913, 13.271], [6.7, 4.818, 6.828], [1.29, 4.928, 7.719], [7.255, 4.189, 13.112], [8.75, 9.823, 9.017], [6.397, 5.666, 23.618], [1.147, 8.42, 21.857], [3.069, 3.068, 18.096], [1.138, 5.692, 21.666], [9.477, 6.329, 18.781], [2.841, 1.77, 19.713], [6.708, 7.318, 17.21], [4.651, 8.422, 21.846], [4.649, 0.447, 21.661], [6.397, 0.416, 23.613], [8.098, 9.183, 18.466], [2.894, 5.668, 23.612], [9.899, 9.54, 22.155], [8.145, 1.703, 23.25], [2.889, 4.501, 20.036], [8.146, 6.952, 23.248], [1.177, 0.553, 19.314], [7.299, 0.656, 17.202], [10.224, 0.854, 15.364], [4.647, 1.705, 23.244], [4.645, 3.171, 21.855], [4.425, 0.419, 19.494], [4.838, 4.184, 18.006], [9.896, 8.105, 23.682], [8.208, 2.949, 15.864], [8.213, 0.515, 19.385], [6.394, 8.107, 23.669], [4.636, 5.424, 19.545], [4.646, 6.957, 23.239], [4.819, 1.742, 18.01], [6.394, 2.857, 23.679], [6.442, 4.814, 20.117], [1.142, 3.168, 21.854], [9.894, 5.663, 23.618], [8.153, 8.417, 21.857], [9.942, 8.322, 18.286], [9.892, 4.287, 22.148], [9.893, 2.855, 23.675], [9.909, 1.429, 18.7], [9.99, 4.147, 20.031], [9.492, 4.636, 14.612], [2.893, 4.288, 22.148], [9.972, 9.77, 19.978], [2.9, 8.107, 23.669], [2.813, 8.232, 18.107], [9.9, 0.414, 23.627], [8.217, 4.742, 19.275], [1.249, 7.39, 19.119], [2.894, 2.856, 23.675], [2.9, 9.539, 22.144], [8.152, 0.441, 21.67], [4.648, 5.692, 21.662], [1.671, 1.713, 17.487], [1.145, 1.703, 23.247], [2.901, 0.415, 23.611], [1.199, 9.617, 17.87], [6.296, 10.259, 19.858], [4.222, 7.175, 18.982], [6.474, 2.806, 17.275], [6.397, 4.288, 22.149], [8.143, 3.164, 21.855], [1.144, 6.954, 23.246], [7.639, 2.67, 18.942], [10.455, 4.24, 16.274], [8.144, 5.691, 21.666], [0.937, 5.493, 19.508], [3.539, 1.383, 14.437], [2.852, 9.677, 19.938], [1.142, 0.445, 21.666], [9.662, 8.565, 16.374], [6.403, 9.54, 22.144], [6.344, 9.242, 17.3], [7.303, 4.824, 17.44], [2.454, 7.304, 16.409], [2.114, 4.364, 11.928], [5.611, 2.71, 15.303], [8.315, 6.042, 15.343], [6.447, 9.28, 15.238], [4.416, 9.596, 17.774], [5.134, 10.24, 12.892], [3.122, 3.583, 15.944], [7.343, 8.555, 12.83], [5.386, 5.507, 13.453], [10.182, 2.291, 16.811], [1.823, 5.38, 15.877], [8.644, 10.131, 15.556], [5.697, 5.693, 15.42], [3.273, 0.814, 12.401], [1.829, 4.748, 17.912], [1.813, 10.326, 15.361], [7.371, 2.354, 14.076]]}, "structure_after_r2SCAN": {"cell_angstrom": [10.5, 10.5, 29.0], "elements": "O O Si O O O O Si O O O Si O O O Si O Si Si O O O O O O O Si O Si Si O O O Si O O Si O Si O Si O O O O Si O O Si O Si O O O O Si O O Si O O Si Si O O Si Si O Si Si O O O O Hf O O O O O O O O O Hf Hf O Hf Hf O O Hf O Hf O O O Hf O Hf Hf O O O O O O Hf Hf O O O Hf Hf O O Hf O Hf O O Hf O O O Hf O O O O Hf Hf O Hf O O O Hf O O O O Hf Hf O O Sr O O O O O O O In In In In O In O Sr In", "tags": "1000100110000110010010110010011010101111100110011111001110000100111100112212111222122212111221121121212122212211121212112222122111122211211121211111111111111111111", "positions_angstrom": [[6.444, 9.098, 9.972], [10.329, 9.98, 5.543], [3.38, 1.358, 6.246], [6.757, 5.049, 8.44], [0.648, 9.369, 10.099], [6.169, 8.656, 5.743], [4.841, 9.188, 7.925], [6.456, 9.595, 13.367], [2.502, 6.537, 11.113], [3.032, 5.545, 5.318], [8.821, 7.913, 5.619], [7.364, 7.682, 6.286], [7.902, 3.769, 6.471], [8.451, 7.575, 10.333], [1.578, 2.021, 12.897], [0.332, 0.782, 6.361], [10.494, 8.426, 7.651], [4.141, 2.04, 9.298], [10.331, 9.633, 8.74], [9.469, 2.91, 8.467], [8.84, 4.307, 10.526], [4.723, 3.605, 9.067], [4.627, 6.278, 9.572], [5.09, 0.73, 9.643], [10.488, 4.592, 6.763], [1.016, 7.548, 5.352], [10.072, 3.619, 9.754], [3.54, 8.05, 5.98], [9.413, 3.357, 6.906], [3.905, 7.172, 10.838], [6.328, 4.895, 10.927], [0.295, 0.471, 7.965], [0.272, 2.668, 10.814], [10.304, 8.426, 6.021], [0.754, 5.234, 13.699], [1.853, 0.997, 5.926], [0.481, 9.56, 11.716], [3.905, 8.771, 10.322], [4.117, 2.798, 14.464], [8.569, 6.1, 12.322], [0.117, 1.922, 12.302], [9.912, 2.078, 6.039], [6.963, 6.157, 5.982], [4.921, 7.047, 12.117], [0.768, 4.636, 9.249], [3.625, 4.202, 6.084], [1.872, 6.428, 7.483], [1.876, 9.686, 12.503], [7.763, 8.575, 9.269], [3.207, 2.084, 10.61], [5.532, 4.965, 9.483], [10.105, 0.429, 11.944], [3.558, 1.579, 7.853], [3.666, 2.724, 5.394], [4.138, 3.787, 13.146], [5.008, 9.602, 9.474], [7.651, 0.259, 13.493], [4.324, 0.111, 5.779], [2.386, 6.914, 6.0], [5.187, 4.408, 6.451], [7.48, 7.823, 7.886], [8.603, 7.7, 11.946], [4.714, 9.126, 6.324], [2.556, 3.998, 7.307], [10.016, 8.377, 12.323], [7.807, 4.843, 11.597], [7.024, 5.989, 16.022], [9.5, 2.827, 13.089], [6.7, 4.818, 6.828], [1.29, 4.928, 7.719], [7.331, 4.144, 13.001], [8.755, 9.827, 9.045], [6.473, 5.565, 23.177], [1.223, 8.319, 21.416], [3.13, 2.997, 17.71], [1.214, 5.591, 21.225], [9.563, 6.255, 18.402], [2.894, 1.685, 19.321], [6.734, 7.26, 16.972], [4.727, 8.32, 21.405], [4.725, 0.345, 21.22], [6.473, 0.314, 23.172], [8.244, 9.133, 18.012], [2.97, 5.566, 23.171], [9.975, 9.438, 21.714], [8.221, 1.602, 22.809], [2.971, 4.416, 19.598], [8.222, 6.85, 22.807], [1.237, 0.466, 18.906], [7.355, 0.591, 16.845], [10.24, 0.754, 15.012], [4.723, 1.603, 22.803], [4.721, 3.069, 21.414], [4.465, 0.339, 19.076], [4.9, 4.112, 17.596], [9.972, 8.003, 23.241], [8.259, 2.906, 15.58], [8.293, 0.452, 18.957], [6.47, 8.006, 23.228], [4.709, 5.364, 19.114], [4.722, 6.855, 22.798], [4.864, 1.678, 17.624], [6.47, 2.756, 23.238], [6.494, 4.708, 19.697], [1.218, 3.066, 21.414], [9.97, 5.561, 23.177], [8.229, 8.315, 21.416], [10.051, 8.224, 17.875], [9.968, 4.185, 21.707], [9.969, 2.754, 23.234], [9.975, 1.345, 18.295], [10.084, 4.045, 19.601], [9.465, 4.627, 14.313], [2.969, 4.187, 21.707], [10.06, 9.682, 19.567], [2.976, 8.005, 23.228], [2.894, 8.146, 17.7], [9.976, 0.313, 23.186], [8.299, 4.673, 18.911], [1.345, 7.307, 18.722], [2.97, 2.755, 23.234], [2.976, 9.438, 21.703], [8.228, 0.34, 21.229], [4.724, 5.59, 21.221], [1.71, 1.659, 17.102], [1.221, 1.602, 22.806], [2.977, 0.314, 23.17], [1.283, 9.538, 17.471], [6.346, 10.104, 19.344], [4.328, 7.134, 18.585], [6.526, 2.751, 16.939], [6.473, 4.187, 21.708], [8.219, 3.062, 21.414], [1.22, 6.852, 22.805], [7.702, 2.583, 18.593], [10.47, 4.221, 15.945], [8.22, 5.59, 21.225], [1.01, 5.418, 19.085], [3.67, 1.277, 14.206], [2.913, 9.589, 19.535], [1.218, 0.344, 21.225], [9.808, 8.412, 15.955], [6.479, 9.438, 21.703], [6.369, 9.184, 17.038], [7.35, 4.769, 17.117], [2.523, 7.224, 16.018], [2.128, 4.323, 11.725], [5.69, 2.674, 14.977], [8.324, 6.052, 15.074], [6.433, 9.196, 14.994], [4.408, 9.57, 17.355], [5.179, 10.13, 12.615], [3.167, 3.524, 15.571], [7.362, 8.391, 12.694], [5.381, 5.457, 13.228], [10.228, 2.24, 16.408], [1.856, 5.322, 15.482], [8.707, 9.979, 15.256], [5.696, 5.663, 15.179], [3.328, 0.703, 12.22], [1.913, 4.694, 17.498], [1.874, 10.256, 15.08], [7.459, 2.221, 13.816]]}, "run_times": ["melt and quench of 2 cells with the learned potential PET-MAD, 64 runs (163 atoms): 2,027 to 4,912 s each on 4 vCPUs (AMD EPYC, Intel Xeon).", "r²SCAN relaxation, 127 runs (163 atoms): 136 to 1,043 s each on 16 vCPUs (AMD EPYC, Intel Xeon).", "HSE06 single point, 4 runs (163 atoms): 420 to 833 s each on 16 vCPUs (AMD EPYC, Intel Xeon)."]}